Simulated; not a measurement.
{"formula": "ScAl3C3", "space_group": "P6_3/mmc", "property": "point defect", "of": {"defect": "Al vacancy", "site": ["Al", "4f", "1/3", "2/3", 0.6295]}, "method": {"name": "HSE06 supercell at one k-point, with the atoms held where r²SCAN left them after a search in PBEsol, and corrected for its size", "program": "VASP 6.6.1, with our DFT code for the band gap and the permittivities, our DFT code for the step to the valence-band top, and pydefect 0.10.1 for the correction", "known_error": "This sort of defect wasn't checked systematically, but donors' levels deeper than 0.1 eV were 0.3 eV from measured ones on average, and anion vacancies' 0.5 eV. Any check of this hybrid's levels against measurement, here or in the notes, used r²SCAN's step from the supercell's highest filled level to the valence-band top. None was repeated with the hybrid's own step, which is used here. That step is calculated in our DFT code, and is taken to be the same in VASP."}, "notes": ["The remaining notes are on the crystal's structure and ground state.", "In an intermetallic compound, boride, carbide or silicide of a transition metal, the gap in r²SCAN can be too wide as well as too narrow."], "caution": "Some of these results are doubtful; see the notes after them.", "structure": {"cell": {"a": 3.346, "c": 16.722}, "sites": [["Sc", "2a", 0, 0, 0], ["Al", "2c", "1/3", "2/3", 0.25], ["Al", "4f", "1/3", "2/3", 0.6295], ["C", "2d", "1/3", "2/3", 0.75], ["C", "4f", "1/3", "2/3", 0.0869]], "relaxed_in": "r²SCAN", "starting_structure": "a measured one from the Crystallography Open Database"}, "values": {"host_band_gap_eV": 0.74, "stable_charges": [3, -3], "transition_levels": [{"charges": "+3/-3", "above_valence_band_eV": 0.21, "below_conduction_band_eV": 0.53}]}, "ground_state": {"method": "r²SCAN", "program": "our DFT code", "energy_above_hull_meV_per_atom": 0, "magnetic_order": "none"}, "notes_on_the_results": {"notes": ["Charges from +3 to −3 were calculated, in a supercell of 126 atoms whose images lie 10.0 Å apart. There, at one mean-value k-point, away from Γ, VASP relaxed 29 defect structures with PBEsol, and then, with r²SCAN, the best at each charge that the defect held. A relaxation stops, often at its first step in the second functional, once it is predicted to gain under 4 meV more in the first or 8 meV in the second, and that gain is counted. One that runs out of steps may have up to 50 meV left. The size correction (after Kumagai and Oba) uses a static permittivity of 22 to over 200 by axis. Of two sites it is on the one that is lowest at a charge of −3, by 1.54 eV in PBEsol. Its other charges were started only there, and on another site its levels may differ.", "VASP then ran HSE06 on five of the defect's structures and on the perfect cell, with the atoms held. Those are the states that were stable in r²SCAN or might become so, and the hybrid hasn't tested any other charge. The valence-band top is the perfect cell's highest level, moved by HSE06's own step from its k-point to the true top, and the gap of 0.7 eV is HSE06's by our DFT code. The step from the perfect cell's highest filled level to the valence-band top is 0.64 eV, by two HSE06 runs in our DFT code on r²SCAN's structures: the perfect supercell at its one k-point, and the crystal's own cell on a k-mesh. Having only one k-point shifts that level, usually downwards through the exact exchange, and counting the step from it cancels that error.", "A hybrid can put a charge's structures and spins in another order than r²SCAN does, and tends to favour bonds between anions. So any other one that r²SCAN had relaxed was to be repeated too, if by r²SCAN's differences of energy it would come within 0.2 eV of being stable in HSE06, or within 0.8 eV where it has more such bonds than r²SCAN's choice. None came so near.", "As the Fermi level rises through the gap, the defect's charge goes from +3 to −3. (+3/−3) lies 0.21 eV above the valence-band top and 0.53 eV below the conduction-band bottom. It takes more than one electron at once (negative U), and there the charge +2 lies 0.51 eV higher by a hydrogen-like estimate, +1 lies 1.02 eV higher, 0 lies 0.62 eV higher by a hydrogen-like estimate, −1 lies 0.40 eV higher by a hydrogen-like estimate and −2 lies 0.20 eV higher by a hydrogen-like estimate.", "Counting from the valence-band top, the study from r²SCAN's energies, in the same gap, has (+3/−3) at 0.21 eV.", "At a charge of −3, its 4 nearest C (at first 2.01 to 2.06 Å away) move about 0.15 Å outwards. At a charge of +3, one C atom nearby moves 2.4 Å, into the empty site, and then has 3 C at 1.51 to 1.56 Å.", "At a charge of −1 or above, the vacancy's holes can bond the anions around it in many ways. So further starting structures brought those anions together, or moved one towards the empty site. The most promising new structures, if any, were also relaxed in r²SCAN, and count where it finds them clearly lower. A still lower one isn't ruled out. That near the valence-band top, and at so high a charge, (+3/−3) may not lie in the gap at all, given the error of the correction for the cell's size.", "At a charge of +3 it has in effect become C on Al's site beside a vacancy of C. No barrier to that change was calculated, so a plain vacancy may persist, with other levels. Only the nearest neighbours are listed, so longer bonds may be left out."]}, "run_times": {"this_property": ["Our DFT code, r²SCAN single point (14 atoms, 98 k-points): 6 s on 4 vCPUs (AMD EPYC).", "Our DFT code, HSE06 single point (14 atoms, 128 k-points): 22 s on 16 vCPUs (AMD EPYC).", "Our DFT code, r²SCAN single point with band energies (14 atoms, 162 k-points, bands at 4 k-points): 6 s on 4 vCPUs (AMD EPYC).", "Our DFT code, r²SCAN DFPT Γ-point phonons, permittivity and Born charges with their ground state (14 atoms, 128 k-points, 363-point k-mesh for the density and further k-points of its own for the field's response): 25 s on 16 vCPUs (AMD EPYC).", "Our DFT code, r²SCAN DFPT Γ-point phonons with their ground state (14 atoms, 507 k-points): 32 s on 16 vCPUs (AMD EPYC).", "pydefect, finite-size charge corrections, 39 runs: 3 to 13 s each on 4 vCPUs (AMD EPYC), summing to 3.5 min.", "Our DFT code, HSE06 single point of the perfect supercell for the step to the valence-band top (126 atoms, 1 k-point): 53 s on 16 vCPUs (Intel Xeon).", "Our DFT code, HSE06 single point with band edges for the step to the valence-band top (14 atoms, 162 k-points): 29 s on 16 vCPUs (Intel Xeon).", "Its runs, timed or not, include those on the perfect crystal, and the semilocal search for the defect's structures."]}}